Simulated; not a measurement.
{"formula": "Mg2AgIn8", "space_group": "P4/mmm", "property": "plasma frequency and Fermi velocity", "method": {"name": "r²SCAN", "program": "The DFT code and BoltzTraP2 26.3.1", "known_error": "In our tests on 28 metals, its plasma frequencies missed the measured ones by 13% in the median and were mostly too high, most of all in the magnets Fe and FeSn, at 1.7 and 2.6 times the measured."}, "notes": ["BoltzTraP2 interpolated the bands from 3465 irreducible k-points. The sums over the Fermi surface are at 300 K, without spin–orbit coupling. The plasma frequency is Drude's, unscreened. All electrons are taken to have one mean free path λ, which isn't calculated. Correlations that make electrons heavier are left out."], "structure": {"cell": {"a": 4.596, "c": 12.707}, "sites": [["Mg", "2g", 0, 0, 0.3235], ["Ag", "1a", 0, 0, 0], ["In", "2e", 0, 0.5, 0.5], ["In", "2h", 0.5, 0.5, 0.3133], ["In", "4i", 0, 0.5, 0.1388]], "relaxed_in": "r²SCAN", "starting_structure": "a calculated one from the Alexandria database"}, "values": {"plasma_frequency_eV": 7.54, "rms_fermi_velocity_1e5_m_per_s": 11.5, "resistivity_times_mean_free_path_1e-16_ohm_m2": 10.4, "lowest_plasma_frequency_eV": 7.19, "highest_plasma_frequency_eV": 7.71, "resistivity_times_mean_free_path_along_best_axis_1e-16_ohm_m2": 10.1, "resistivity_times_mean_free_path_along_worst_axis_1e-16_ohm_m2": 10.9}, "ground_state": {"method": "r²SCAN", "program": "dft", "energy_above_hull_meV_per_atom": 37, "magnetic_order": "none"}, "notes_on_the_results": {"notes": ["The plasma frequency is 7.71 eV in the ab plane and 7.19 along c, with a root mean square of 7.54. On their own k-mesh, these sums have 0.40 states per eV and atom at the Fermi level.", "The resistivity times λ is 10.1 × 10⁻¹⁶ Ω m² in the ab plane and 10.9 along c, with a harmonic mean of 10.4."]}, "run_times": {"this_property": ["r²SCAN single point with band energies (11 atoms, 243 k-points, bands at 40 k-points): 23 s on 4 vCPUs (AMD EPYC).", "r²SCAN single point with band energies, 12 runs (11 atoms, 243 k-points): from 11 s (bands at 90 k-points) to 53 s (bands at 1,245 k-points) on 16 vCPUs, summing to 5.4 min.", "BoltzTraP2, band interpolation and Boltzmann transport, 5 runs (11 atoms, 10 bands): from 19 s (192 irreducible k-points) to 41 s (1,245 irreducible k-points) on 4 vCPUs (AMD EPYC), summing to 2.3 min.", "BoltzTraP2, band interpolation and Boltzmann transport (11 atoms, 10 bands, 3,465 irreducible k-points): 76 s on 32 vCPUs (AMD EPYC).", "Together these used 2.3 vCPU-hours."]}}